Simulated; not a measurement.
{"material": "amorphous Si₅₃B₂₈N₁₂O₇ at 2.151 g/cm³", "family": "covalent amorphous films", "design": {"base": "Si", "second": "O", "second_percent": 7, "third": "B", "third_percent": 28, "fourth": "N", "fourth_percent": 12, "packing": 86}, "nominal_atomic_percent": {"B": 28.0, "N": 12.0, "O": 7.0, "Si": 53.0}, "method": "One cell of this glass, which learned potentials quenched from the melt and DFT then relaxed. One cell's values scatter about the glass's. Springs hindered gas molecules from forming while it was hot, and where there is Si they also hinder any O from bonding to C or H. The density is an input. So fast a quench leaves far more dangling bonds than a real film has, and the composition may really crystallise or unmix. VASP then calculated the cells in r²SCAN+rVV10 at one k-point, without spin. A cell counts as relaxed if no force is over 0.15 eV/Å. A learned potential proposes how the ions follow a strain or a field, and directions in which it slides are pinned. That can leave one cell's modulus a fifth too high. The moduli are Voigt's averages, an upper bound. Neighbours are counted within 0.4 Å of the sum of their covalent radii but not across four-membered rings, and their means are over the atoms other than hydrogen. The mean bond length averages each kind of bond's median, and leaves out bonds to hydrogen. The formation energy is from the elements' crystals and molecules, whose runs had their own cutoff and k-meshes, with no correction. The electrons' responses are plain r²SCAN's. The spectrum is of independent electrons on a finer mesh, with the empty bands raised by HSE06's shift. The index is at 633 nm, from ε∞ in a finite field, with that spectrum's dispersion. A defect's absorption can pull a cell's index below √ε∞.", "check_against_measurements": {"summary": "Against measurements on deposited films, at their measured densities, this method's mean error, and its root-mean-square error in a change, were: Young's modulus 15% high and 31% (9 cases, and 4 with no value); index 31% high and 76% (10 cases, and 7 with no value); dielectric constant κ 4% low and 23% (13 cases, and 1 with no value). Over amorphous materials of all sorts, they were 1% high and 2% for 50 bond lengths, and 1% high and 13% for 53 coordination numbers. The index did no better than predicting no change. No formation energy or thermal conductivity was compared.", "properties": {"Young's modulus": {"bar": "missed, with an error in a change of 31%, against a bar of 22% and 143% for predicting no change", "least_change_taken_as_resolved": "37%"}, "dielectric constant κ": {"bar": "missed, with an error in a change of 23%, against a bar of 15% and 40% for predicting no change", "least_change_taken_as_resolved": "27%"}, "mean bond length": {"bar": "missed, with an error in a change of 2.7% among films, against a bar of 2% and 22% for predicting no change", "least_change_taken_as_resolved": "4%"}, "mean coordination number": {"bar": "missed, with an error in a change of 13% (15% among films), against a bar of 10% and 69% for predicting no change", "least_change_taken_as_resolved": "17%"}}, "failed": {"refractive index": "an error in a change of 76%, against a bar of 3.5% and 18% for predicting no change"}}, "atoms_in_the_cell": {"B": 28, "N": 12, "O": 7, "Si": 53}, "density_g_per_cm3": 2.151, "youngs_modulus_gpa": 106.942, "mean_coordination": 3.74, "mean_bond_length_angstrom": 2.017, "formation_energy_ev_per_atom": -0.224, "pressure_gpa": -3.328, "bulk_modulus_gpa": 65.797, "shear_modulus_gpa": 43.504, "hse06_gap_between_levels_at_gamma_ev": 0.408, "failures": ["It gave no response to a field. Its gap in r²SCAN is under 0.25 eV, which is too narrow for a finite field."], "structure_from_the_learned_potential": {"cubic_cell_side_angstrom": 11.694, "positions_angstrom": {"B": [[8.038, 6.001, 1.136], [0.193, 2.412, 4.911], [0.264, 9.138, 2.367], [1.471, 9.876, 8.573], [7.363, 11.1, 1.925], [1.694, 3.834, 8.055], [11.54, 10.012, 10.787], [7.749, 1.914, 2.32], [0.434, 4.701, 7.377], [8.399, 9.256, 9.154], [1.815, 0.334, 6.517], [10.843, 2.042, 8.233], [0.153, 10.788, 9.314], [11.651, 0.792, 4.217], [11.107, 0.827, 2.587], [1.284, 0.524, 2.998], [9.645, 0.803, 7.768], [7.341, 6.429, 3.549], [8.311, 6.848, 10.387], [5.995, 9.153, 1.17], [4.412, 7.221, 0.203], [1.543, 10.421, 10.276], [0.61, 11.006, 7.526], [7.593, 4.503, 9.787], [11.206, 0.463, 8.55], [7.415, 10.4, 11.195], [10.746, 1.392, 10.122], [8.147, 3.497, 0.385]], "N": [[7.923, 11.198, 0.589], [10.471, 0.186, 1.473], [6.031, 6.787, 4.004], [6.528, 9.971, 2.317], [3.608, 6.047, 0.578], [8.369, 2.211, 1.061], [5.154, 7.961, 1.296], [6.277, 9.571, 11.487], [7.663, 0.543, 2.825], [9.447, 1.009, 10.553], [4.442, 7.695, 10.5], [8.017, 10.458, 9.841]], "O": [[7.998, 3.571, 10.728], [7.784, 6.67, 2.282], [8.178, 5.729, 9.623], [7.975, 4.616, 1.17], [8.275, 6.796, 0.057], [8.463, 8.053, 9.791], [6.613, 4.198, 8.924]], "Si": [[4.764, 7.486, 2.965], [3.603, 2.715, 0.839], [9.95, 7.617, 5.954], [7.381, 0.297, 4.566], [3.156, 8.631, 5.839], [2.933, 4.694, 11.356], [4.873, 9.409, 10.438], [3.596, 5.658, 2.313], [11.302, 5.364, 1.495], [0.546, 8.194, 10.82], [11.474, 10.905, 5.56], [0.171, 6.645, 7.135], [8.429, 5.88, 5.186], [3.332, 4.571, 9.062], [6.305, 9.387, 6.568], [1.453, 7.869, 8.721], [3.75, 9.461, 3.775], [0.467, 7.457, 1.324], [6.979, 2.435, 5.475], [1.99, 10.412, 2.303], [4.65, 3.609, 2.722], [11.192, 10.352, 0.985], [5.853, 1.062, 9.232], [11.529, 8.814, 4.359], [1.918, 1.401, 4.798], [0.539, 4.474, 11.243], [1.328, 1.723, 7.964], [11.051, 3.27, 6.501], [5.936, 10.175, 4.072], [11.561, 3.813, 9.105], [10.342, 2.422, 3.658], [4.903, 7.555, 7.007], [5.207, 3.759, 6.163], [5.078, 10.658, 8.279], [5.271, 3.328, 8.478], [0.529, 3.811, 3.107], [9.005, 3.599, 5.35], [9.216, 11.375, 6.164], [6.849, 3.35, 3.374], [3.704, 6.972, 9.025], [9.115, 0.755, 0.493], [2.06, 5.281, 4.063], [8.369, 0.421, 9.285], [2.106, 0.845, 10.077], [4.242, 0.997, 11.052], [0.569, 2.105, 11.287], [3.392, 3.373, 4.732], [8.62, 9.281, 7.089], [3.082, 10.62, 11.632], [1.504, 2.095, 1.772], [6.056, 6.033, 5.649], [2.852, 10.506, 7.269], [1.38, 7.254, 5.243]]}}, "structure_relaxed_by_dft": {"cubic_cell_side_angstrom": 11.694, "positions_angstrom": {"B": [[7.982, 5.984, 1.103], [0.19, 2.468, 4.897], [0.22, 9.153, 2.354], [1.414, 9.819, 8.543], [7.402, 11.104, 1.913], [1.718, 3.818, 8.115], [11.439, 9.954, 10.769], [7.807, 1.919, 2.294], [0.488, 4.674, 7.416], [8.377, 9.275, 9.122], [1.795, 0.327, 6.5], [10.8, 1.981, 8.205], [0.091, 10.675, 9.248], [11.621, 0.815, 4.221], [11.117, 0.889, 2.54], [1.267, 0.553, 2.987], [9.592, 0.826, 7.727], [7.359, 6.465, 3.531], [8.328, 6.857, 10.336], [5.997, 9.174, 1.175], [4.41, 7.235, 0.218], [1.415, 10.19, 10.298], [0.593, 11.019, 7.558], [7.704, 4.529, 9.764], [11.239, 0.42, 8.588], [7.404, 10.411, 11.18], [10.777, 1.346, 10.07], [8.186, 3.505, 0.363]], "N": [[7.944, 11.195, 0.572], [10.494, 0.205, 1.421], [6.048, 6.812, 4.002], [6.552, 9.984, 2.322], [3.593, 6.064, 0.613], [8.399, 2.221, 1.025], [5.149, 7.984, 1.301], [6.245, 9.612, 11.49], [7.72, 0.553, 2.806], [9.455, 1.0, 10.507], [4.45, 7.69, 10.502], [7.976, 10.472, 9.813]], "O": [[8.176, 3.629, 10.699], [7.753, 6.675, 2.246], [8.294, 5.751, 9.53], [7.892, 4.6, 1.162], [8.207, 6.749, 0.002], [8.456, 8.094, 9.813], [6.64, 4.226, 8.996]], "Si": [[4.768, 7.514, 2.973], [3.584, 2.725, 0.879], [9.943, 7.624, 5.926], [7.433, 0.283, 4.552], [3.177, 8.624, 5.845], [2.914, 4.707, 11.38], [4.864, 9.412, 10.43], [3.583, 5.679, 2.358], [11.26, 5.344, 1.558], [0.461, 8.125, 10.812], [11.491, 10.92, 5.522], [0.156, 6.613, 7.12], [8.448, 5.868, 5.165], [3.36, 4.553, 9.099], [6.284, 9.387, 6.524], [1.474, 7.81, 8.749], [3.727, 9.498, 3.776], [0.417, 7.437, 1.346], [7.019, 2.401, 5.515], [1.974, 10.417, 2.29], [4.613, 3.593, 2.788], [11.098, 10.327, 0.973], [5.865, 1.08, 9.229], [11.542, 8.817, 4.359], [1.899, 1.439, 4.784], [0.546, 4.485, 11.334], [1.336, 1.726, 7.958], [11.034, 3.246, 6.551], [5.917, 10.219, 4.061], [11.641, 3.623, 9.225], [10.313, 2.404, 3.641], [4.921, 7.54, 7.008], [5.268, 3.776, 6.172], [5.055, 10.662, 8.276], [5.31, 3.365, 8.499], [0.531, 3.838, 3.159], [9.02, 3.568, 5.375], [9.245, 11.343, 6.129], [6.812, 3.265, 3.371], [3.728, 6.945, 9.027], [9.129, 0.758, 0.444], [2.076, 5.294, 4.113], [8.332, 0.445, 9.263], [2.258, 1.025, 10.078], [4.312, 1.0, 11.122], [0.578, 2.062, 11.27], [3.405, 3.401, 4.813], [8.582, 9.283, 7.068], [2.999, 10.626, 11.582], [1.475, 2.155, 1.804], [6.082, 6.024, 5.646], [2.841, 10.488, 7.272], [1.402, 7.266, 5.257]]}}, "run_times": ["melt and quenches on learned NEPs in LAMMPS, and an anneal on PET-MAD-S 1.6, 6 runs (100 atoms): 3,734 to 5,103 s each on 4 vCPUs (AMD EPYC).", "r²SCAN+rVV10 relaxation in VASP, 6 runs (100 atoms): 686 to 1,985 s each on 16 vCPUs (AMD EPYC, Intel Xeon).", "r²SCAN response to a field in VASP, 3 runs (100 atoms): 1,855 to 3,198 s each on 16 vCPUs (AMD EPYC).", "r²SCAN+rVV10 force constants in VASP, 3 runs (100 atoms): 598 to 777 s each on 16 vCPUs (AMD EPYC).", "r²SCAN+rVV10 elastic constants in VASP, 6 runs (100 atoms): 682 to 1,675 s each on 16 vCPUs (AMD EPYC, Intel Xeon).", "HSE06 levels in VASP, 4 runs (100 atoms): 101 to 157 s each on 16 vCPUs (AMD EPYC, Intel Xeon).", "r²SCAN optical spectrum in VASP, 4 runs (100 atoms): 377 to 740 s each on 16 vCPUs (AMD EPYC, Intel Xeon).", "r²SCAN response to a field in VASP, with no result: 85 s on 16 vCPUs (AMD EPYC)."]}